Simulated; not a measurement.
{"formula": "In2Se2S", "space_group": "C2/m", "property": "Seebeck coefficient against doping and temperature", "of": {"carriers": "electrons"}, "method": {"name": "Boltzmann equation at a constant relaxation time, on r²SCAN's bands with spin–orbit coupling and without rVV10", "program": "The DFT code and BoltzTraP2 26.3.1", "known_error": "In our only tests with gaps over 1 eV in r²SCAN, on three oxides and TiCoSb, whose gaps reach 2.2 eV, it fell short of all 14 measured coefficients, typically by a third. Our checks add no k-points between the lines that a note describes, so a value can occasionally be off by several times what they show, above all where many bands cross near an edge, as in a supercell."}, "notes": ["Each mass is that of one parabolic band with as many electrons and the same conductivity or Seebeck coefficient.", "The values without an axis are for grains of all orientations side by side. In so low a symmetry the axes are the conductivity's principal ones, which are found anew at each doping and temperature.", "While one sign of carrier conducts, the coefficient depends on how the relaxation time changes with energy, and not on its length. The second set of values has scattering in proportion to the density of states, which in doped crystals missed measurements by more, nearly always falling short, and sometimes had the wrong sign.", "Doping only moves the Fermi level in the static crystal's bands, which is crude at 10²¹ per cm³. Phonon drag and polarons are left out, and whether the crystal can be so doped or so heated isn't calculated.", "The remaining notes are on the crystal's structure and ground state.", "The gap in r²SCAN+rVV10 is typically 20 to 30% too narrow, by our tests."], "caution": "The crystal's structure or ground state is in some doubt; see the notes after the results.", "values": {"net_doping_per_cm3": [1e+18, 1e+19, 1e+20, 1e+21], "seebeck_coefficient_microvolt_per_K": {"300 K": [-266, -107, -83, -33], "600 K": [-411, -238, -151, -72], "900 K": [-546, -358, -214, -104]}, "seebeck_coefficient_with_scattering_by_density_of_states_microvolt_per_K": {"300 K": [-216, -60, 83, -13], "600 K": [-314, -130, 21, -10], "900 K": [-401, -208, -38, 6]}, "seebeck_coefficient_by_axis_microvolt_per_K": {"best conducting": {"300 K": [-268, null, -118, -28], "600 K": [-447, -279, -188, -64], "900 K": [-587, -398, -241, -94]}, "second": {"300 K": [-267, null, -41, -42], "600 K": [-388, -209, -104, -83], "900 K": [-504, -315, -174, -114]}, "third": {"300 K": [-263, -99, -46, -49], "600 K": [-383, -205, -106, -100], "900 K": [-506, -318, -182, -132]}}, "conductivity_over_relaxation_time_1e18_per_ohm_m_s": {"300 K": [0.16, 1.5, 7.1, 36], "600 K": [0.11, 1.0, 6.1, 35], "900 K": [0.07, 0.66, 5.1, 33]}, "conductivity_over_relaxation_time_by_axis_1e18_per_ohm_m_s": {"best conducting": {"300 K": [0.18, 1.6, 11, 77], "600 K": [0.14, 1.3, 10, 72], "900 K": [0.1, 1.0, 9.0, 65]}, "second": {"300 K": [0.17, 1.6, 6.0, 19], "600 K": [0.12, 1.0, 4.8, 19], "900 K": [0.061, 0.57, 3.7, 19]}, "third": {"300 K": [0.13, 1.2, 4.1, 12], "600 K": [0.084, 0.72, 3.3, 13], "900 K": [0.044, 0.41, 2.7, 14]}}, "undoped_seebeck_coefficient_microvolt_per_K": {"900 K": -518}, "undoped_seebeck_coefficient_with_scattering_by_density_of_states_microvolt_per_K": {"900 K": -832}, "undoped_seebeck_coefficient_by_axis_microvolt_per_K": {"best conducting": {"900 K": -715}, "second": {"900 K": -198}, "third": {"900 K": -552}}, "undoped_conductivity_over_relaxation_time_1e18_per_ohm_m_s": {"900 K": 0.00054}, "undoped_conductivity_over_relaxation_time_by_axis_1e18_per_ohm_m_s": {"best conducting": {"900 K": 0.00074}, "second": {"900 K": 0.0005}, "third": {"900 K": 0.00038}}, "undoped_carriers_of_each_sign_per_cm3": {"900 K": 6100000000000000.0}, "fermi_level_above_the_conduction_band_bottom_eV": {"300 K": [-0.01, 0.09, 0.23, 0.43], "600 K": [-0.1, 0.03, 0.19, 0.42], "900 K": [-0.25, -0.07, 0.13, 0.4]}, "conductivity_mass_in_electron_masses": {"300 K": [0.17, 0.19, 0.39, 0.79], "600 K": [0.25, 0.28, 0.46, 0.81], "900 K": [0.41, 0.42, 0.55, 0.86]}, "seebeck_mass_in_electron_masses": {"300 K": [0.17, 0.18, 0.62, 1.1], "600 K": [0.26, 0.31, 0.66, 1.2], "900 K": [0.5, 0.54, 0.78, 1.3]}, "highest_power_factor_over_relaxation_time_1e10_W_per_m_K2_s": {"300 K": 7.2, "600 K": 20, "900 K": 36}, "doping_at_that_power_factor_per_cm3": {"300 K": 3e+20, "600 K": 4e+20, "900 K": 7e+20}, "seebeck_coefficient_at_that_power_factor_microvolt_per_K": {"300 K": -68, "600 K": -104, "900 K": -124}, "with_a_coefficient_of_at_least_100_microvolt_per_K": {"highest_power_factor_over_relaxation_time_1e10_W_per_m_K2_s": {"300 K": null}, "doping_at_that_power_factor_per_cm3": {"300 K": null}, "seebeck_coefficient_at_that_power_factor_microvolt_per_K": {"300 K": null}}, "gap_of_these_bands_eV": 1.58}, "structure": {"cell": {"a": 20.118, "b": 3.967, "c": 6.797, "beta": 88.14}, "sites": [["In", "4i", 0.1189, 0, 0.4444], ["In", "4i", 0.3357, 0, -0.0011], ["Se", "4i", 0.1009, 0, 0.8141], ["Se", "4i", 0.4396, 0, 0.7226], ["S", "4i", 0.2209, 0, 0.2099]], "relaxed_in": "r²SCAN+rVV10", "starting_structure": "a calculated one from the Alexandria database"}, "ground_state": {"method": "r²SCAN+rVV10", "program": "dft", "energy_above_hull_meV_per_atom": 45, "magnetic_order": "none"}, "notes_on_the_results": {"notes": ["The bands have a gap of 1.58 eV, against a gap of 1.59 eV without spin–orbit coupling.", "Within 0.3 eV of their bottom, the conduction bands have minima at Γ (one valley), at a point near k = (0.27, 0, −0.27) (2 valleys, 0.21 eV higher) and at a point near k = (0, 0, 0.1) (2 valleys, 0.28 eV higher). Here k is in the reciprocal axes of the conventional cell. Valleys with a barrier of under 15 meV between them count as one. Where two bands cross, the interpolation can make the crossing look like a valley.", "The sums count the calculated bands' states within 1.2 eV of the band edges, with BoltzTraP2's limit on the Fermi function's argument (fd._FD_XMAX) set to 60. For the second set, our script finds the mean squared velocity at each energy in bins of 0.005 meV, on up to eight randomly shifted k-meshes.", "BoltzTraP2 interpolated the bands from 2,637 k-points that symmetry leaves distinct, and misses further points near the edges by about 1 meV. The crystal's lattice planes lie up to 10.1 Å apart, so each k-point near a band edge was put on a line of 16 across the zone, at right angles to those planes. As a check, the sums were repeated with lines of half as many, and with a Fourier series that is smoother from one line to the next, each time with other random shifts. That changes the given tables of Seebeck coefficients and conductivities by 3% or less, with a coefficient's size taken as at least 86 μV/K and at most 500. Any that it changes by over 5%, or doesn't give, is null, as is an axis's coefficient wherever its conductivity is. So is any mass or power factor that rests on one, or itself changes by over 10%, or whose best doping isn't settled.", "The undoped values hang on the gap, and the coefficient above all on the assumption that electrons and holes have the same relaxation time. At 900 K they hold only for a perfect crystal, since a real one's defects can outnumber so few carriers. At 300 and 600 K so few carriers cross the gap that they aren't given.", "The highest power factor is sought among the dopings of 10¹⁷ to 10²¹ per cm³ that give the coefficient the carriers' own sign, and leave the Fermi level within 0.5 eV of the gap. At 300 K its coefficient is under 100 μV/K in size, so the carriers' own conduction of heat would leave a poor thermoelectric.", "The remaining notes are on the crystal's structure and ground state.", "The crystal's relaxation moved far from the starting structure."]}, "run_times": {"this_property": ["r²SCAN single point, 2 runs (10 atoms): 8 s (36 k-points) and 16 s (144 k-points) on 4 vCPUs (AMD EPYC).", "r²SCAN single point with band energies (10 atoms, 36 k-points, bands at 99 k-points): 9 s on 16 vCPUs (AMD EPYC).", "r²SCAN single point with band energies, 2 runs (10 atoms, 36 k-points): 8 s (bands at 15 k-points) and 17 s (bands at 59 k-points) on 4 vCPUs (AMD EPYC).", "r²SCAN+SOC single point with band energies, 4 runs (10 atoms, 36 k-points): from 11 s (bands at 18 k-points) to 66 s (bands at 264 k-points) on 16 vCPUs (AMD EPYC), summing to 2.6 min.", "r²SCAN+SOC single point with band energies, 9 runs (10 atoms, 36 k-points, bands at 234 k-points): 48 s to 3.0 min each on 16 vCPUs (Intel Xeon), summing to 16 min.", "BoltzTraP2, band interpolation and Boltzmann transport (10 atoms, 12 bands, 2,637 irreducible k-points): 1.9 min on 16 vCPUs (AMD EPYC).", "BoltzTraP2, band interpolation and Boltzmann transport, 2 runs (10 atoms, 12 bands): 75 s (1,372 irreducible k-points) and 81 s (2,637 irreducible k-points) on 4 vCPUs (AMD EPYC).", "BoltzTraP2, band interpolation and search for valleys (10 atoms, 12 bands, 537 irreducible k-points): 18 s on 4 vCPUs (AMD EPYC).", "Together these used 5.8 vCPU-hours."]}}